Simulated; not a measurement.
{"formula": "YbTe", "space_group": "Fm-3m", "property": "the elastic constants, and the bulk, shear and Young's moduli", "method": {"name": "small strains, starting from the crystal as relaxed in revPBE+D3", "program": "our DFT code", "run_in": "revPBE+D3", "as_run": ["Our DFT code strained the relaxed crystal, in revPBE+D3."], "in_general": "The cell is strained slightly along each independent direction, its atoms are relaxed, and the elastic constants are read from the stresses, in the ground state's own method and magnetic order. The moduli are Hill's means for a dense polycrystal at 0 K. They say how a perfect crystal gives at first, and nothing of when it yields or breaks. Our DFT code, VASP or ABINIT gives the forces and stresses, and our own scripts fit the constants to them. Outside our DFT code they also relax the atoms, and they correct VASP's stress for its cutoff."}, "notes": ["Our DFT code strained the relaxed crystal, in revPBE+D3."], "caution": "Some of these results are doubtful; see the notes after them.", "structure": {"cell": {"a": 6.154}, "sites": [["Yb", "4a", 0, 0, 0], ["Te", "4b", 0.5, 0.5, 0.5]], "relaxed_in": "revPBE+D3", "starting_structure": "a measured one from the Crystallography Open Database"}, "values": {"bulk_modulus_in_GPa": 44, "shear_modulus_in_GPa": 32, "Young's_modulus_in_GPa": 78}, "notes_on_the_results": {"notes": ["Elastic constants in GPa (atoms relaxed under strains of about 2%): C₁₁ = 131, C₁₂ = 0.8, C₄₄ = 19.4.", "A polycrystal, by Hill's mean: bulk modulus 44.1 GPa, shear modulus 32.2 GPa, Young's modulus 77.8 GPa, Poisson's ratio 0.21. The crystal is so anisotropic that the mean is only a rough guide, since Reuss's and Voigt's bounds put the shear modulus between 26.9 and 37.6 GPa."]}, "run_times": {"this_calculation": ["Our DFT code, revPBE+D3 relaxation in a fixed cell for the elastic constants, 2 runs (2 atoms, 19×19×19 k-mesh, 1 step): 7 to 8 s each on 16 vCPUs (Intel Xeon)."]}}